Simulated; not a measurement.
{"formula": "Pd7GeSb2", "space_group": "I4/mmm", "property": "Mössbauer parameters", "of": {"nucleus": "121Sb"}, "method": {"name": "r²SCAN", "program": "dft", "known_error": "In our tests its isomer shifts missed 16 measured ones by 0.5 mm/s on average, and its quadrupole couplings missed 83 measured ones of various elements, three of them Sb's, by 10% in the median."}, "notes": ["The parameters are for atoms at rest. Velocities are for the γ ray of 37.13 keV. The coupling is eQVzz, for the ground level's tabulated quadrupole moment Q of −543 mb (Stone, IAEA, INDC(NDS)-0833, 2021).", "The isomer shift is against InSb, from the density at the nucleus by a straight line that is fitted to the measured shifts of 16 sites. In our tests that line put InSb itself at +0.47 mm/s, and not at zero. How well it ranks similar crystals hasn't been tested.", "Spin–orbit coupling is left out, which can move the gradients at and beside Sb. In our tests it moved some heavy elements' by next to nothing, and Bi's in Bi₂Se₃ by over half."], "values": {"sites": {"Sb": {"isomer_shift_mm_per_s": 1.41, "quadrupole_coupling_mm_per_s": 4.6, "Vzz_1e21_V_per_m2": -10.5, "asymmetry": 0, "Vzz_axis": "along c"}}}, "structure": {"cell": {"a": 3.967, "c": 22.135}, "sites": [["Pd", "2a", 0, 0, 0], ["Pd", "4d", 0, 0.5, 0.25], ["Pd", "8g", 0, 0.5, 0.086], ["Ge", "2b", 0, 0, 0.5], ["Sb", "4e", 0, 0, 0.1668]], "relaxed_in": "r²SCAN", "starting_structure": "a calculated one from the Alexandria database"}, "ground_state": {"method": "r²SCAN", "program": "dft", "energy_above_hull_meV_per_atom": 93, "magnetic_order": "none"}, "notes_on_the_results": {"notes": ["By Löwdin's projections, Sb's valence shell holds 1.57 s and 3.36 p electrons, of which the p orbital along the axis of Vzz holds 1.20 electrons, and the two across it 1.08 each on average. These counts move charge from anions to cations, so they compare only between sites with like neighbours, and to about 0.03 electron. In our tests an imbalance of under 0.2 electron followed the gradient poorly. In a few test crystals an s electron was worth about −19 mm/s of shift, and a p electron +1."]}, "run_times": {"this_property": ["r²SCAN single point with electric field gradients (10 atoms, 2,304 k-points): 18 s on 16 vCPUs (Intel Xeon).", "r²SCAN single point with electric field gradients (10 atoms, 1,024 k-points): 44 s on 4 vCPUs (Intel Xeon).", "r²SCAN single point (10 atoms, 675 k-points): 46 s on 4 vCPUs (Intel Xeon).", "Together these used 11 vCPU-minutes."]}}